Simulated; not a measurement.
{"formula": "Na4CaGe2Se6", "space_group": "C2", "property": "electric field gradients and quadrupole couplings", "method": {"name": "r²SCAN+rVV10", "program": "dft", "known_error": "In our tests on 74 crystals, 83 quadrupole couplings of various elements lay typically 10% from the measured ones, and within 25% four times in five, though small ones can be far off."}, "notes": ["The gradients are for atoms at rest. Vzz is the tensor's principal value of largest size. A coupling is the size of eQVzz/h, for the isotope's tabulated quadrupole moment Q (Stone, IAEA, INDC(NDS)-0833, 2021). A site's number counts its element's sites in the structure's order.", "The remaining notes are on the crystal's structure and ground state.", "The gap in r²SCAN+rVV10 is typically 20 to 30% too narrow, by our tests."], "structure": {"cell": {"a": 7.855, "b": 12.188, "c": 7.057, "beta": 107.03}, "sites": [["Na", "2a", 0, 0, 0], ["Na", "2a", 0, 0.3086, 0], ["Na", "2a", 0, 0.6644, 0], ["Na", "2b", 0, 0.8403, 0.5], ["Ca", "2b", 0, 0.482, 0.5], ["Ge", "4c", 0.161, 0.1582, 0.5586], ["Se", "4c", 0.2401, 0.6554, 0.7261], ["Se", "4c", 0.2413, 0.5004, 0.2453], ["Se", "4c", 0.245, 0.3198, 0.75]], "relaxed_in": "r²SCAN+rVV10", "starting_structure": "a guess, made by putting other elements into another crystal's structure, and relaxing or resizing it with learned potentials"}, "values": {"sites": {"Na1": {"Vzz_1e21_V_per_m2": 0.39, "asymmetry": 0.71, "Vzz_axis": "along b", "isotope": "23Na", "quadrupole_coupling_size_MHz": 0.988, "highest_NQR_line_MHz": 0.534}, "Na2": {"Vzz_1e21_V_per_m2": -0.72, "asymmetry": 0.6, "Vzz_axis": "towards a neighbouring Se", "isotope": "23Na", "quadrupole_coupling_size_MHz": 1.82, "highest_NQR_line_MHz": 0.962}, "Na3": {"Vzz_1e21_V_per_m2": 0.92, "asymmetry": 0.0, "Vzz_axis": "towards a neighbouring Se", "isotope": "23Na", "quadrupole_coupling_size_MHz": 2.32, "highest_NQR_line_MHz": 1.16}, "Na4": {"Vzz_1e21_V_per_m2": -0.187, "asymmetry": 0.5, "Vzz_axis": "at 47° to its shortest bond (to Se)", "isotope": "23Na", "quadrupole_coupling_size_MHz": 0.471, "highest_NQR_line_MHz": 0.245}, "Ca": {"Vzz_1e21_V_per_m2": -0.56, "asymmetry": 0.63, "isotope": "43Ca", "quadrupole_coupling_size_MHz": 0.556, "highest_NQR_line_MHz": 0.114}, "Ge": {"Vzz_1e21_V_per_m2": -5.37, "asymmetry": 0.16, "isotope": "73Ge", "quadrupole_coupling_size_MHz": 25.4, "highest_NQR_line_MHz": 4.23}, "Se1": {"Vzz_1e21_V_per_m2": 33.1, "asymmetry": 0.08}, "Se2": {"Vzz_1e21_V_per_m2": 33.7, "asymmetry": 0.15}, "Se3": {"Vzz_1e21_V_per_m2": 33.1, "asymmetry": 0.14}}}, "ground_state": {"method": "r²SCAN+rVV10", "program": "dft", "energy_above_hull_meV_per_atom": 0, "magnetic_order": "none"}, "run_times": {"this_property": ["r²SCAN+rVV10 single point with electric field gradients (13 atoms, 150 k-points): 14 s on 16 vCPUs (AMD EPYC)."]}}